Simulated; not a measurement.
{"formula": "PtGe2Te2Se2", "space_group": "C2/m", "property": "Seebeck coefficient against doping and temperature", "of": {"carriers": "holes"}, "method": {"name": "Boltzmann equation at a constant relaxation time, on HSE06's bands with spin–orbit coupling, as our own script fitted them to its levels and r²SCAN's", "program": "The DFT code and BoltzTraP2 26.3.1", "known_error": "In our tests on five undoped semimetals at 300 K, it had the wrong sign in two, and missed the measured coefficients by 8 to 79 μV/K, while it gave another, Fe₂VAl, a false gap of about 1 eV. In later tests with the DFT code on ScAs and WSi₂, whose bands overlap by over 1 eV, it had the right signs, and missed their small coefficients by up to 7 μV/K. In our tests on 16 doped crystals with gaps under 1 eV in r²SCAN, it missed 66 measured coefficients by 20 μV/K in the median, and nine in ten by under 70."}, "notes": ["BoltzTraP2 interpolated the bands from 536 k-points that symmetry leaves distinct, and misses further points near the edges by about 1 meV.", "The undoped values hang on the gap, and the coefficient above all on the assumption that electrons and holes have the same relaxation time. At 300 K they hold only for a perfect crystal, since a real one's defects can outnumber so few carriers.", "Each mass is that of one parabolic band with as many holes and the same conductivity or Seebeck coefficient. Those are of the holes alone, and count the undoped crystal's own among them.", "The values without an axis are for grains of all orientations side by side. In so low a symmetry the axes are the conductivity's principal ones, which are found anew at each doping and temperature.", "While one sign of carrier conducts, the coefficient depends on how the relaxation time changes with energy, and not on its length. The second set of values has scattering in proportion to the density of states, which in doped crystals missed measurements by more, nearly always falling short, and sometimes had the wrong sign.", "The highest power factor is sought among the dopings of 10¹⁷ to 10²¹ per cm³ that give the coefficient the carriers' own sign, and leave the Fermi level within 0.5 eV of the gap.", "Doping only moves the Fermi level in the static crystal's bands, which is crude at 10²¹ per cm³. Phonon drag and polarons are left out, and whether the crystal can be so doped or so heated isn't calculated.", "The remaining notes are on the crystal's structure and ground state.", "Without spin–orbit coupling, a narrow gap in r²SCAN+rVV10 of a compound of Sb, Te, Hg or Tl can be too wide as well as too narrow."], "caution": "Some of these results are doubtful; see the notes after them.", "values": {"net_doping_per_cm3": [1e+18, 1e+19, 1e+20, 1e+21], "seebeck_coefficient_microvolt_per_K": {"300 K": [524, 327, 141, 30], "600 K": [231, 395, 210, 60], "900 K": [-15, 212, 250, 88]}, "seebeck_coefficient_with_scattering_by_density_of_states_microvolt_per_K": {"300 K": [482, 289, 113, -1], "600 K": [-282, 270, 173, 13], "900 K": [-188, -106, 184, 35]}, "seebeck_coefficient_by_axis_microvolt_per_K": {"best conducting": {"300 K": [523, 325, 136, 36], "600 K": [150, 389, 199, 73], "900 K": [-78, 160, 238, 105]}, "second": {"300 K": [517, 320, 137, 26], "600 K": [336, 389, 208, 51], "900 K": [-11, 256, 245, 77]}, "third": {"300 K": [537, 340, 155, 28], "600 K": [212, 411, 226, 55], "900 K": [60, 224, 269, 79]}}, "conductivity_over_relaxation_time_1e18_per_ohm_m_s": {"300 K": [0.065, 0.65, 6.5, 50], "600 K": [0.12, 0.63, 6.1, 48], "900 K": [0.8, 0.95, 5.7, 44]}, "conductivity_over_relaxation_time_by_axis_1e18_per_ohm_m_s": {"best conducting": {"300 K": [0.08, 0.8, 7.9, 52], "600 K": [0.13, 0.73, 7.0, 51], "900 K": [0.93, 1.0, 6.2, 48]}, "second": {"300 K": [0.068, 0.67, 6.4, 49], "600 K": [0.12, 0.63, 6.0, 46], "900 K": [0.74, 0.98, 5.5, 43]}, "third": {"300 K": [0.048, 0.48, 5.1, 48], "600 K": [0.1, 0.53, 5.3, 46], "900 K": [0.74, 0.87, 5.3, 42]}}, "undoped_seebeck_coefficient_microvolt_per_K": {"300 K": -298, "600 K": -105, "900 K": -47}, "undoped_seebeck_coefficient_with_scattering_by_density_of_states_microvolt_per_K": {"300 K": -647, "600 K": -313, "900 K": -190}, "undoped_seebeck_coefficient_by_axis_microvolt_per_K": {"best conducting": {"300 K": -390, "600 K": -180, "900 K": -107}, "second": {"300 K": -392, "600 K": -127, "900 K": -43}, "third": {"300 K": -18, "600 K": 30, "900 K": 28}}, "undoped_conductivity_over_relaxation_time_1e18_per_ohm_m_s": {"300 K": 0.00085, "600 K": 0.11, "900 K": 0.81}, "undoped_conductivity_over_relaxation_time_by_axis_1e18_per_ohm_m_s": {"best conducting": {"300 K": 0.0011, "600 K": 0.14, "900 K": 0.95}, "second": {"300 K": 0.0008, "600 K": 0.1, "900 K": 0.75}, "third": {"300 K": 0.00063, "600 K": 0.095, "900 K": 0.73}}, "undoped_carriers_of_each_sign_per_cm3": {"300 K": 3200000000000000.0, "600 K": 6.2e+17, "900 K": 6e+18}, "fermi_level_below_the_valence_band_top_eV": {"300 K": [-0.09, -0.03, 0.05, 0.29], "600 K": [-0.23, -0.12, 0.02, 0.27], "900 K": [-0.26, -0.21, -0.03, 0.25]}, "conductivity_mass_in_electron_masses": {"300 K": [0.43, 0.43, 0.43, 0.57], "600 K": [0.45, 0.45, 0.46, 0.59], "900 K": [0.49, 0.49, 0.5, 0.63]}, "seebeck_mass_in_electron_masses": {"300 K": [1.3, 1.3, 1.2, 1.0], "600 K": [1.2, 1.2, 1.1, 1.0], "900 K": [1.1, 1.1, 1.1, 1.0]}, "highest_power_factor_over_relaxation_time_1e10_W_per_m_K2_s": {"300 K": 13, "600 K": 29, "900 K": 44}, "doping_at_that_power_factor_per_cm3": {"300 K": 9e+19, "600 K": 2e+20, "900 K": 3e+20}, "seebeck_coefficient_at_that_power_factor_microvolt_per_K": {"300 K": 150, "600 K": 158, "900 K": 162}, "gap_of_these_bands_eV": 0.4}, "structure": {"cell": {"a": 11.452, "b": 3.821, "c": 9.067, "beta": 116.64}, "sites": [["Pt", "2a", 0, 0, 0], ["Ge", "4i", 0.2392, 0, 0.1893], ["Te", "4i", 0.4727, 0, 0.187], ["Se", "4i", 0.1878, 0, 0.6204]], "relaxed_in": "r²SCAN+rVV10", "starting_structure": "a calculated one from the Alexandria database"}, "ground_state": {"method": "r²SCAN+rVV10", "program": "dft", "energy_above_hull_meV_per_atom": 61, "magnetic_order": "none"}, "notes_on_the_results": {"notes": ["The bands are r²SCAN's, corrected by a fit to HSE06's own levels at 56 k-points. Near the edges the fit misses a point that is left out of it by about 10 meV, on average.", "The bands have a gap of 0.40 eV, against a gap of 0.13 eV in r²SCAN with spin–orbit coupling. HSE06 was made self-consistent on a thin k-mesh, which can widen a narrow gap by about 0.05 eV.", "Within 0.3 eV of their top, the valence bands have maxima at a point near k = (0.57, 0, −0.69) (2 valleys), at the zone-boundary point k = (1, 0, 0) (one valley, 0.01 eV lower) and at a point near k = (0.69, 0, 0.25) (2 valleys, 0.24 eV lower). Here k is in the reciprocal axes of the conventional cell. Valleys with a barrier of under 15 meV between them count as one.", "The undoped crystal's own electrons and holes change the coefficient by 10 μV/K or more up to 10¹⁸ per cm³ at 600 K and up to 10¹⁹ at 900 K, and the second set's often at heavier doping and lower temperature too. Those values, of which some even have their sign reversed, hang on the gap, and on giving electrons and holes the same relaxation time."]}, "run_times": {"this_property": ["r²SCAN single point, 2 runs (7 atoms): 11 s (60 k-points) and 18 s (240 k-points) on 4 vCPUs (AMD EPYC).", "r²SCAN single point with band energies (7 atoms, 135 k-points, bands at 232 k-points): 12 s on 16 vCPUs (AMD EPYC).", "r²SCAN single point with band energies, 3 runs (7 atoms, 135 k-points): from 12 s (bands at 10 k-points) to 13 s (bands at 25 k-points) on 4 vCPUs (AMD EPYC), summing to 38 s.", "r²SCAN+SOC single point with band energies, 10 runs (7 atoms, 108 k-points): from 9 s (bands at 12 k-points) to 38 s (bands at 112 k-points) on 16 vCPUs, summing to 3.6 min.", "Gaussian-process model of a hybrid's correction to the bands, 4 runs: 1 to 2 s each on 4 vCPUs (Intel Xeon), summing to 6 s.", "HSE06+SOC single point with band energies, 3 runs (7 atoms, 24 k-points, light settings): from 1.8 min (bands at 18 k-points) to 2.2 min (bands at 13 k-points) on 16 vCPUs (Intel Xeon), summing to 6.0 min.", "BoltzTraP2, band interpolation and Boltzmann transport (7 atoms, 5 bands, 536 irreducible k-points): 34 s on 4 vCPUs (Intel Xeon).", "BoltzTraP2, band interpolation and search for valleys (7 atoms, 5 bands, 536 irreducible k-points): 32 s on 4 vCPUs (Intel Xeon).", "Together these used 2.8 vCPU-hours."]}}